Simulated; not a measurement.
{"material": "amorphous Hf₀.₇Ca₀.₃O₁.₇ on 4H-SiC", "family": "amorphous insulators on GaN and silicon carbide", "design": {"channel": "4H-SiC", "host": "Hf", "guest": "Ca", "share": 0.3, "nitrogen": 0}, "what": "one periodic stack of amorphous Hf₀.₇Ca₀.₃O₁.₇ and 4H-SiC(0001), with two interfaces", "formula": "Ca11Hf25C120H24O73Si120", "method": "Quenched from the melt with the learned potential PET-MAD, and partly relaxed in r²SCAN with the channel's inner planes held. The barriers use this stack's line-up, HSE06 edges for the channel, and dielectric-dependent PBE0 edges for the vibrating glass. The channel is two mirrored halves, whose backs are capped with hydrogen and face each other across a gap.", "check_against_measurements": {"summary": "Barriers for holes were compared with 18 photoemission values from three groups, mostly of simple oxides on GaN. A change of insulator within one group's values was 0.63 eV off, against 1.03 eV for predicting no change, but among the metal oxides alone it was hardly better than predicting no change. Barriers for electrons failed the same check (1.6 eV off, no better than no change), and oxynitrides, the interface's own dipole and the other properties are unchecked.", "properties": {"barrier for holes": {"bar": "missed, with an error in a change of 0.63 eV, where 0.5 was allowed and predicting no change gives 1.03", "least_change_taken_as_resolved": "0.65 eV"}}, "failed": {"barrier for electrons": "an error in a change of 1.63 eV, against a bar of 0.50 and 1.60 for predicting no change"}}, "known_limit": "Against 12 measured cases on GaN and SiC, ten of this method's conduction edges were within about 0.8 eV, as often high as low. MgO's was about 3 eV too low, and that of an oxide of Al and Ti 1.5 eV too high. So a change in the barrier for electrons between insulators was no better than predicting none.", "caveats": ["By our own rule, a cell is partly crystallised if its cations' strongest Bragg peak is over half a perfect crystal's. Glassy ones have 0.15 to 0.4 of it, and some lie between.", "The hybrid's gaps of these glasses can miss those of real films by about 2 eV either way. Silica's is 9.9 eV against a measured 8.9 (Afanas'ev and Stesmans, 2000), and MgO's barriers on GaN are 2.3 eV for holes and 0.1 for electrons, against a measured 1.2 and 2.8 (Supardan and colleagues, 2019)."], "against_photoemission": "This very pair wasn't compared. In the check's HfO₂ on 4H-SiC, the insulator's conduction edge over the channel's valence edge is 0.23 eV above one group's measured value, and the barrier for holes is 0.57 eV above one group's measured value. This design may miss by another amount.", "quench_ps": 13.8, "partly_crystallised": false, "strongest_bragg_peak_of_the_cations": 0.305, "barriers_ev": {"electrons": 0.915, "holes": 2.262}, "r2scan_gap_at_one_k_point_ev": 2.556, "largest_force_left_ev_angstrom": 0.072, "structure_from_learned_potential": {"lattice_angstrom": [[9.228, 5.328, 0.0], [-9.228, 5.328, 0.0], [0.0, 0.0, 46.809]], "sites_fractional": [["Si", 0.9995, 0.4997, 0.5859], ["Si", 0.1708, 0.8327, 0.586], ["Si", 0.0017, 0.0055, 0.5853], ["Si", 0.1704, 0.3349, 0.5852], ["Si", 0.3343, 0.6673, 0.5854], ["Si", 0.3375, 0.1686, 0.5863], ["Si", 0.504, 0.5022, 0.5838], ["Si", 0.6677, 0.8358, 0.5854], ["Si", 0.5006, 0.0012, 0.5862], ["Si", 0.6675, 0.3394, 0.5866], ["Si", 0.8367, 0.6723, 0.5845], ["Si", 0.8362, 0.1678, 0.5859], ["C", 0.1669, 0.6652, 0.5721], ["C", 0.3352, 0.0011, 0.5724], ["C", 0.1707, 0.1693, 0.5723], ["C", 0.3355, 0.5015, 0.5719], ["C", 0.5001, 0.8348, 0.5722], ["C", 0.5022, 0.3346, 0.5718], ["C", 0.6693, 0.6702, 0.5715], ["C", 0.8341, 0.0023, 0.5718], ["C", 0.6691, 0.1707, 0.5736], ["C", 0.8343, 0.5028, 0.5723], ["C", 0.0048, 0.8381, 0.5727], ["C", 0.0022, 0.3336, 0.5724], ["Si", 0.1666, 0.6664, 0.5318], ["Si", 0.3336, 0.0001, 0.532], ["Si", 0.1675, 0.1671, 0.5318], ["Si", 0.3333, 0.5001, 0.5315], ["Si", 0.4998, 0.8337, 0.5318], ["Si", 0.5004, 0.3331, 0.5316], ["Si", 0.6671, 0.6675, 0.5314], ["Si", 0.8333, 0.0006, 0.5316], ["Si", 0.667, 0.1675, 0.5323], ["Si", 0.8331, 0.5002, 0.5318], ["Si", 0.0011, 0.8344, 0.5319], ["Si", 0.0002, 0.3332, 0.5318], ["C", 0.1667, 0.5, 0.5183], ["C", 0.3333, 0.8333, 0.5183], ["C", 0.1667, 1.0, 0.5183], ["C", 0.3333, 0.3333, 0.5183], ["C", 0.5, 0.6667, 0.5183], ["C", 0.5, 0.1667, 0.5183], ["C", 0.6667, 0.5, 0.5183], ["C", 0.8333, 0.8333, 0.5183], ["C", 0.6667, 1.0, 0.5183], ["C", 0.8333, 0.3333, 0.5183], ["C", 0.0, 0.6667, 0.5183], ["C", 0.0, 0.1667, 0.5183], ["Si", 0.1667, 0.5, 0.4779], ["Si", 0.3333, 0.8333, 0.4779], ["Si", 0.1667, 1.0, 0.4779], ["Si", 0.3333, 0.3333, 0.4779], ["Si", 0.5, 0.6667, 0.4779], ["Si", 0.5, 0.1667, 0.4779], ["Si", 0.6667, 0.5, 0.4779], ["Si", 0.8333, 0.8333, 0.4779], ["Si", 0.6667, 1.0, 0.4779], ["Si", 0.8333, 0.3333, 0.4779], ["Si", 0.0, 0.6667, 0.4779], ["Si", 0.0, 0.1667, 0.4779], ["C", 0.1667, 0.6667, 0.4644], ["C", 0.3333, 0.0, 0.4644], ["C", 0.1667, 0.1667, 0.4644], ["C", 0.3333, 0.5, 0.4644], ["C", 0.5, 0.8333, 0.4644], ["C", 0.5, 0.3333, 0.4644], ["C", 0.6667, 0.6667, 0.4644], ["C", 0.8333, 0.0, 0.4644], ["C", 0.6667, 0.1667, 0.4644], ["C", 0.8333, 0.5, 0.4644], ["C", 0.0, 0.8333, 0.4644], ["C", 0.0, 0.3333, 0.4644], ["Si", 0.1667, 0.6667, 0.4241], ["Si", 0.3333, 0.0, 0.4241], ["Si", 0.1667, 0.1667, 0.4241], ["Si", 0.3333, 0.5, 0.4241], ["Si", 0.5, 0.8333, 0.4241], ["Si", 0.5, 0.3333, 0.4241], ["Si", 0.6667, 0.6667, 0.4241], ["Si", 0.8333, 0.0, 0.4241], ["Si", 0.6667, 0.1667, 0.4241], ["Si", 0.8333, 0.5, 0.4241], ["Si", 0.0, 0.8333, 0.4241], ["Si", 0.0, 0.3333, 0.4241], ["C", 1.0, 0.5, 0.4107], ["C", 0.1667, 0.8333, 0.4107], ["C", 0.0, 0.0, 0.4107], ["C", 0.1667, 0.3333, 0.4107], ["C", 0.3333, 0.6667, 0.4107], ["C", 0.3333, 0.1667, 0.4107], ["C", 0.5, 0.5, 0.4107], ["C", 0.6667, 0.8333, 0.4107], ["C", 0.5, 1.0, 0.4107], ["C", 0.6667, 0.3333, 0.4107], ["C", 0.8333, 0.6667, 0.4107], ["C", 0.8333, 0.1667, 0.4107], ["Si", 1.0, 0.5, 0.3703], ["Si", 0.1667, 0.8333, 0.3703], ["Si", 0.0, 0.0, 0.3703], ["Si", 0.1667, 0.3333, 0.3703], ["Si", 0.3333, 0.6667, 0.3703], ["Si", 0.3333, 0.1667, 0.3703], ["Si", 0.5, 0.5, 0.3703], ["Si", 0.6667, 0.8333, 0.3703], ["Si", 0.5, 1.0, 0.3703], ["Si", 0.6667, 0.3333, 0.3703], ["Si", 0.8333, 0.6667, 0.3703], ["Si", 0.8333, 0.1667, 0.3703], ["C", 0.1667, 0.6667, 0.3568], ["C", 0.3333, 0.0, 0.3568], ["C", 0.1667, 0.1667, 0.3568], ["C", 0.3333, 0.5, 0.3568], ["C", 0.5, 0.8333, 0.3568], ["C", 0.5, 0.3333, 0.3568], ["C", 0.6667, 0.6667, 0.3568], ["C", 0.8333, 0.0, 0.3568], ["C", 0.6667, 0.1667, 0.3568], ["C", 0.8333, 0.5, 0.3568], ["C", 0.0, 0.8333, 0.3568], ["C", 0.0, 0.3333, 0.3568], ["H", 0.1667, 0.6667, 0.334], ["H", 0.3333, 0.0, 0.334], ["H", 0.1667, 0.1667, 0.334], ["H", 0.3333, 0.5, 0.334], ["H", 0.5, 0.8333, 0.334], ["H", 0.5, 0.3333, 0.334], ["H", 0.6667, 0.6667, 0.334], ["H", 0.8333, 0.0, 0.334], ["H", 0.6667, 0.1667, 0.334], ["H", 0.8333, 0.5, 0.334], ["H", 0.0, 0.8333, 0.334], ["H", 0.0, 0.3333, 0.334], ["Si", 0.9994, 0.5042, 0.0004], ["Si", 0.1665, 0.8372, 0.0004], ["Si", 0.0036, 0.0028, 0.9991], ["Si", 0.1619, 0.333, 0.9988], ["Si", 0.329, 0.667, 0.0006], ["Si", 0.3332, 0.1708, 0.9994], ["Si", 0.4978, 0.5013, 0.9993], ["Si", 0.6588, 0.8321, 0.9994], ["Si", 0.4945, 0.001, 0.0009], ["Si", 0.6659, 0.3346, 0.9991], ["Si", 0.8329, 0.6668, 0.999], ["Si", 0.8247, 0.1599, 0.999], ["C", 0.1653, 0.6696, 0.0137], ["C", 0.3302, 0.003, 0.0138], ["C", 0.1661, 0.1696, 0.0131], ["C", 0.33, 0.4992, 0.0129], ["C", 0.4964, 0.8337, 0.0139], ["C", 0.4997, 0.336, 0.0127], ["C", 0.6655, 0.6679, 0.0123], ["C", 0.8311, 0.9972, 0.0121], ["C", 0.664, 0.1669, 0.0134], ["C", 0.832, 0.5016, 0.0134], ["C", 0.9983, 0.8338, 0.0131], ["C", 0.9943, 0.3316, 0.012], ["Si", 0.1665, 0.6674, 0.054], ["Si", 0.3326, 0.0007, 0.0539], ["Si", 0.1666, 0.1673, 0.0535], ["Si", 0.3327, 0.4993, 0.0535], ["Si", 0.4996, 0.8334, 0.054], ["Si", 0.4999, 0.3338, 0.0534], ["Si", 0.6667, 0.667, 0.0533], ["Si", 0.8329, 0.9993, 0.0532], ["Si", 0.6666, 0.167, 0.0536], ["Si", 0.833, 0.5004, 0.0536], ["Si", 0.9995, 0.8332, 0.0536], ["Si", 0.9987, 0.3327, 0.0532], ["C", 0.1667, 0.5, 0.0671], ["C", 0.3333, 0.8333, 0.0671], ["C", 0.1667, 1.0, 0.0671], ["C", 0.3333, 0.3333, 0.0671], ["C", 0.5, 0.6667, 0.0671], ["C", 0.5, 0.1667, 0.0671], ["C", 0.6667, 0.5, 0.0671], ["C", 0.8333, 0.8333, 0.0671], ["C", 0.6667, 1.0, 0.0671], ["C", 0.8333, 0.3333, 0.0671], ["C", 0.0, 0.6667, 0.0671], ["C", 0.0, 0.1667, 0.0671], ["Si", 0.1667, 0.5, 0.1076], ["Si", 0.3333, 0.8333, 0.1076], ["Si", 0.1667, 1.0, 0.1076], ["Si", 0.3333, 0.3333, 0.1076], ["Si", 0.5, 0.6667, 0.1076], ["Si", 0.5, 0.1667, 0.1076], ["Si", 0.6667, 0.5, 0.1076], ["Si", 0.8333, 0.8333, 0.1076], ["Si", 0.6667, 1.0, 0.1076], ["Si", 0.8333, 0.3333, 0.1076], ["Si", 0.0, 0.6667, 0.1076], ["Si", 0.0, 0.1667, 0.1076], ["C", 0.1667, 0.6667, 0.1211], ["C", 0.3333, 0.0, 0.1211], ["C", 0.1667, 0.1667, 0.1211], ["C", 0.3333, 0.5, 0.1211], ["C", 0.5, 0.8333, 0.1211], ["C", 0.5, 0.3333, 0.1211], ["C", 0.6667, 0.6667, 0.1211], ["C", 0.8333, 0.0, 0.1211], ["C", 0.6667, 0.1667, 0.1211], ["C", 0.8333, 0.5, 0.1211], ["C", 0.0, 0.8333, 0.1211], ["C", 0.0, 0.3333, 0.1211], ["Si", 0.1667, 0.6667, 0.1614], ["Si", 0.3333, 0.0, 0.1614], ["Si", 0.1667, 0.1667, 0.1614], ["Si", 0.3333, 0.5, 0.1614], ["Si", 0.5, 0.8333, 0.1614], ["Si", 0.5, 0.3333, 0.1614], ["Si", 0.6667, 0.6667, 0.1614], ["Si", 0.8333, 0.0, 0.1614], ["Si", 0.6667, 0.1667, 0.1614], ["Si", 0.8333, 0.5, 0.1614], ["Si", 0.0, 0.8333, 0.1614], ["Si", 0.0, 0.3333, 0.1614], ["C", 1.0, 0.5, 0.1747], ["C", 0.1667, 0.8333, 0.1747], ["C", 0.0, 0.0, 0.1747], ["C", 0.1667, 0.3333, 0.1747], ["C", 0.3333, 0.6667, 0.1747], ["C", 0.3333, 0.1667, 0.1747], ["C", 0.5, 0.5, 0.1747], ["C", 0.6667, 0.8333, 0.1747], ["C", 0.5, 1.0, 0.1747], ["C", 0.6667, 0.3333, 0.1747], ["C", 0.8333, 0.6667, 0.1747], ["C", 0.8333, 0.1667, 0.1747], ["Si", 1.0, 0.5, 0.2152], ["Si", 0.1667, 0.8333, 0.2152], ["Si", 0.0, 0.0, 0.2152], ["Si", 0.1667, 0.3333, 0.2152], ["Si", 0.3333, 0.6667, 0.2152], ["Si", 0.3333, 0.1667, 0.2152], ["Si", 0.5, 0.5, 0.2152], ["Si", 0.6667, 0.8333, 0.2152], ["Si", 0.5, 1.0, 0.2152], ["Si", 0.6667, 0.3333, 0.2152], ["Si", 0.8333, 0.6667, 0.2152], ["Si", 0.8333, 0.1667, 0.2152], ["C", 0.1667, 0.6667, 0.2286], ["C", 0.3333, 0.0, 0.2286], ["C", 0.1667, 0.1667, 0.2286], ["C", 0.3333, 0.5, 0.2286], ["C", 0.5, 0.8333, 0.2286], ["C", 0.5, 0.3333, 0.2286], ["C", 0.6667, 0.6667, 0.2286], ["C", 0.8333, 0.0, 0.2286], ["C", 0.6667, 0.1667, 0.2286], ["C", 0.8333, 0.5, 0.2286], ["C", 0.0, 0.8333, 0.2286], ["C", 0.0, 0.3333, 0.2286], ["H", 0.1667, 0.6667, 0.2515], ["H", 0.3333, 0.0, 0.2515], ["H", 0.1667, 0.1667, 0.2515], ["H", 0.3333, 0.5, 0.2515], ["H", 0.5, 0.8333, 0.2515], ["H", 0.5, 0.3333, 0.2515], ["H", 0.6667, 0.6667, 0.2515], ["H", 0.8333, 0.0, 0.2515], ["H", 0.6667, 0.1667, 0.2515], ["H", 0.8333, 0.5, 0.2515], ["H", 0.0, 0.8333, 0.2515], ["H", 0.0, 0.3333, 0.2515], ["O", 0.3307, 0.1701, 0.9645], ["O", 0.1451, 0.1368, 0.908], ["O", 0.7742, 0.9169, 0.8505], ["Ca", 0.8235, 0.3337, 0.8085], ["Hf", 0.2145, 0.1545, 0.7074], ["Hf", 0.6518, 0.9718, 0.6496], ["O", 0.2367, 0.3373, 0.6769], ["O", 0.5317, 0.5672, 0.6687], ["Ca", 0.8131, 0.1672, 0.8766], ["Ca", 0.5502, 0.2029, 0.7321], ["Hf", 0.6946, 0.5594, 0.6491], ["O", 0.7976, 0.1207, 0.7309], ["O", 0.0073, 0.5227, 0.9654], ["O", 0.478, 0.8196, 0.9139], ["O", 0.5096, 0.5051, 0.6188], ["O", 0.001, 0.3378, 0.9022], ["O", 0.673, 0.3413, 0.9647], ["O", 0.9833, 0.4826, 0.6204], ["O", 0.7228, 0.4645, 0.7249], ["Hf", 0.0918, 0.6093, 0.7657], ["Hf", 0.2922, 0.8388, 0.8807], ["O", 0.6406, 0.7841, 0.7271], ["O", 0.9847, 0.3177, 0.6734], ["Ca", 0.5364, 0.4975, 0.7114], ["Ca", 0.0065, 0.9291, 0.8735], ["Ca", 0.0234, 0.8572, 0.6505], ["O", 0.5022, 0.001, 0.6214], ["O", 0.3259, 0.6622, 0.9658], ["O", 0.0061, 0.3985, 0.7749], ["O", 0.801, 0.1348, 0.9639], ["O", 0.6247, 0.6717, 0.9081], ["O", 0.0197, 0.9673, 0.7169], ["Hf", 0.4527, 0.6421, 0.9382], ["Hf", 0.6196, 0.0078, 0.9368], ["Hf", 0.2002, 0.0233, 0.9361], ["O", 0.8413, 0.1693, 0.622], ["O", 0.6646, 0.3198, 0.7747], ["O", 0.3048, 0.1084, 0.7392], ["Hf", 0.8444, 0.339, 0.649], ["Ca", 0.0888, 0.9332, 0.7618], ["O", 0.4871, 0.9998, 0.9664], ["O", 0.6375, 0.8262, 0.9636], ["O", 0.164, 0.8431, 0.9647], ["O", 0.1774, 0.8214, 0.6206], ["O", 0.7909, 0.4634, 0.6714], ["Hf", 0.0376, 0.1748, 0.6515], ["O", 0.1435, 0.6722, 0.9045], ["O", 0.8581, 0.5206, 0.9128], ["O", 0.8524, 0.1356, 0.802], ["Hf", 0.0456, 0.7548, 0.8246], ["O", 0.8399, 0.6673, 0.9633], ["O", 0.9606, 0.8795, 0.8115], ["O", 0.8359, 0.6818, 0.6197], ["O", 0.8203, 0.7079, 0.6804], ["Hf", 0.8006, 0.9308, 0.806], ["O", 0.3529, 0.1739, 0.6209], ["Hf", 0.4934, 0.6785, 0.7575], ["O", 0.3244, 0.9708, 0.6703], ["O", 0.1958, 0.9117, 0.8532], ["O", 0.4832, 0.8373, 0.6692], ["Hf", 0.7486, 0.5227, 0.7658], ["Hf", 0.0175, 0.6764, 0.9376], ["O", 0.5017, 0.5145, 0.9639], ["O", 0.1469, 0.6491, 0.8462], ["Ca", 0.8485, 0.3328, 0.9386], ["O", 0.6672, 0.8436, 0.6199], ["O", 0.4627, 0.8399, 0.859], ["O", 0.8346, 0.0144, 0.6736], ["Hf", 0.1496, 0.3143, 0.9219], ["Hf", 0.3491, 0.5047, 0.6473], ["O", 0.9165, 0.5757, 0.7963], ["O", 0.1505, 0.3302, 0.9638], ["O", 0.2504, 0.5842, 0.6724], ["O", 0.6544, 0.1614, 0.6646], ["Hf", 0.6188, 0.8175, 0.8817], ["O", 0.9576, 0.6884, 0.7457], ["O", 0.6679, 0.1648, 0.9112], ["O", 0.9128, 0.6731, 0.8592], ["O", 0.1304, 0.0763, 0.6685], ["O", 0.5928, 0.8114, 0.7931], ["O", 0.087, 0.712, 0.6763], ["O", 0.5812, 0.5565, 0.7655], ["Hf", 0.9455, 0.1982, 0.7602], ["O", 0.1084, 0.2522, 0.7298], ["O", 0.1805, 0.8044, 0.7898], ["O", 0.9998, 0.0215, 0.6199], ["O", 0.3227, 0.9871, 0.9092], ["Ca", 0.3654, 0.7796, 0.8138], ["O", 0.4449, 0.2578, 0.6896], ["Hf", 0.4598, 0.1528, 0.6544], ["Hf", 0.168, 0.4464, 0.7058], ["Ca", 0.6333, 0.463, 0.9316], ["O", 0.668, 0.3537, 0.6225], ["O", 0.0211, 0.0066, 0.9644], ["Hf", 0.2787, 0.7765, 0.655], ["O", 0.3565, 0.5341, 0.7267], ["O", 0.7638, 0.9729, 0.9064], ["O", 0.3315, 0.6582, 0.6206], ["O", 0.845, 0.3592, 0.8541], ["O", 0.3288, 0.4847, 0.9117], ["O", 0.0601, 0.5384, 0.7232], ["O", 0.1783, 0.3369, 0.6211], ["Ca", 0.8308, 0.8531, 0.9384], ["Hf", 0.9706, 0.5355, 0.8749], ["O", 0.3023, 0.6587, 0.7717], ["Hf", 0.8253, 0.9542, 0.7159], ["Hf", 0.9214, 0.6177, 0.7029], ["O", 0.8982, 0.986, 0.7641], ["O", 0.0153, 0.8443, 0.917]]}, "structure_after_r2scan": {"lattice_angstrom": [[9.228, 5.328, 0.0], [-9.228, 5.328, 0.0], [0.0, 0.0, 46.809]], "sites_fractional": [["Si", 0.9994, 0.4987, 0.5859], ["Si", 0.1713, 0.8311, 0.5859], ["Si", 0.0021, 0.0044, 0.5853], ["Si", 0.1695, 0.3336, 0.5851], ["Si", 0.3343, 0.6662, 0.5853], ["Si", 0.3362, 0.1673, 0.5862], ["Si", 0.5039, 0.5008, 0.5836], ["Si", 0.6669, 0.8344, 0.5851], ["Si", 0.5002, 0.0007, 0.5859], ["Si", 0.6671, 0.3384, 0.5865], ["Si", 0.8364, 0.6716, 0.5845], ["Si", 0.836, 0.167, 0.5857], ["C", 0.1669, 0.6639, 0.5721], ["C", 0.3347, 0.0003, 0.5724], ["C", 0.1702, 0.1684, 0.5721], ["C", 0.3355, 0.5005, 0.5721], ["C", 0.4998, 0.8342, 0.5721], ["C", 0.5014, 0.3332, 0.5718], ["C", 0.6691, 0.6692, 0.5715], ["C", 0.8341, 0.0011, 0.5719], ["C", 0.6689, 0.1701, 0.5736], ["C", 0.8343, 0.5024, 0.5724], ["C", 0.0048, 0.8368, 0.5729], ["C", 0.0018, 0.3331, 0.5724], ["Si", 0.1666, 0.666, 0.5318], ["Si", 0.3334, 0.9999, 0.532], ["Si", 0.1675, 0.1669, 0.5318], ["Si", 0.3334, 0.4999, 0.5316], ["Si", 0.4995, 0.8334, 0.5318], ["Si", 0.5003, 0.3328, 0.5316], ["Si", 0.6671, 0.6673, 0.5314], ["Si", 0.8334, 0.0003, 0.5317], ["Si", 0.667, 0.1675, 0.5322], ["Si", 0.8332, 0.5001, 0.5319], ["Si", 0.0011, 0.8341, 0.532], ["Si", 0.0003, 0.333, 0.5318], ["C", 0.1667, 0.5, 0.5183], ["C", 0.3333, 0.8333, 0.5183], ["C", 0.1667, 1.0, 0.5183], ["C", 0.3333, 0.3333, 0.5183], ["C", 0.5, 0.6667, 0.5183], ["C", 0.5, 0.1667, 0.5183], ["C", 0.6667, 0.5, 0.5183], ["C", 0.8333, 0.8333, 0.5183], ["C", 0.6667, 1.0, 0.5183], ["C", 0.8333, 0.3333, 0.5183], ["C", 0.0, 0.6667, 0.5183], ["C", 0.0, 0.1667, 0.5183], ["Si", 0.1667, 0.5, 0.4779], ["Si", 0.3333, 0.8333, 0.4779], ["Si", 0.1667, 1.0, 0.4779], ["Si", 0.3333, 0.3333, 0.4779], ["Si", 0.5, 0.6667, 0.4779], ["Si", 0.5, 0.1667, 0.4779], ["Si", 0.6667, 0.5, 0.4779], ["Si", 0.8333, 0.8333, 0.4779], ["Si", 0.6667, 1.0, 0.4779], ["Si", 0.8333, 0.3333, 0.4779], ["Si", 0.0, 0.6667, 0.4779], ["Si", 0.0, 0.1667, 0.4779], ["C", 0.1667, 0.6667, 0.4644], ["C", 0.3333, 0.0, 0.4644], ["C", 0.1667, 0.1667, 0.4644], ["C", 0.3333, 0.5, 0.4644], ["C", 0.5, 0.8333, 0.4644], ["C", 0.5, 0.3333, 0.4644], ["C", 0.6667, 0.6667, 0.4644], ["C", 0.8333, 0.0, 0.4644], ["C", 0.6667, 0.1667, 0.4644], ["C", 0.8333, 0.5, 0.4644], ["C", 0.0, 0.8333, 0.4644], ["C", 0.0, 0.3333, 0.4644], ["Si", 0.1667, 0.6667, 0.4241], ["Si", 0.3333, 0.0, 0.4241], ["Si", 0.1667, 0.1667, 0.4241], ["Si", 0.3333, 0.5, 0.4241], ["Si", 0.5, 0.8333, 0.4241], ["Si", 0.5, 0.3333, 0.4241], ["Si", 0.6667, 0.6667, 0.4241], ["Si", 0.8333, 0.0, 0.4241], ["Si", 0.6667, 0.1667, 0.4241], ["Si", 0.8333, 0.5, 0.4241], ["Si", 0.0, 0.8333, 0.4241], ["Si", 0.0, 0.3333, 0.4241], ["C", 1.0, 0.5, 0.4107], ["C", 0.1667, 0.8333, 0.4107], ["C", 0.0, 0.0, 0.4107], ["C", 0.1667, 0.3333, 0.4107], ["C", 0.3333, 0.6667, 0.4107], ["C", 0.3333, 0.1667, 0.4107], ["C", 0.5, 0.5, 0.4107], ["C", 0.6667, 0.8333, 0.4107], ["C", 0.5, 1.0, 0.4107], ["C", 0.6667, 0.3333, 0.4107], ["C", 0.8333, 0.6667, 0.4107], ["C", 0.8333, 0.1667, 0.4107], ["Si", 1.0, 0.5, 0.3703], ["Si", 0.1667, 0.8333, 0.3703], ["Si", 0.0, 0.0, 0.3703], ["Si", 0.1667, 0.3333, 0.3703], ["Si", 0.3333, 0.6667, 0.3703], ["Si", 0.3333, 0.1667, 0.3703], ["Si", 0.5, 0.5, 0.3703], ["Si", 0.6667, 0.8333, 0.3703], ["Si", 0.5, 1.0, 0.3703], ["Si", 0.6667, 0.3333, 0.3703], ["Si", 0.8333, 0.6667, 0.3703], ["Si", 0.8333, 0.1667, 0.3703], ["C", 0.1667, 0.6667, 0.3568], ["C", 0.3333, 0.0, 0.3568], ["C", 0.1667, 0.1667, 0.3568], ["C", 0.3333, 0.5, 0.3568], ["C", 0.5, 0.8333, 0.3568], ["C", 0.5, 0.3333, 0.3568], ["C", 0.6667, 0.6667, 0.3568], ["C", 0.8333, 0.0, 0.3568], ["C", 0.6667, 0.1667, 0.3568], ["C", 0.8333, 0.5, 0.3568], ["C", 0.0, 0.8333, 0.3568], ["C", 0.0, 0.3333, 0.3568], ["H", 0.1667, 0.6667, 0.334], ["H", 0.3333, 0.0, 0.334], ["H", 0.1667, 0.1667, 0.334], ["H", 0.3333, 0.5, 0.334], ["H", 0.5, 0.8333, 0.334], ["H", 0.5, 0.3333, 0.334], ["H", 0.6667, 0.6667, 0.334], ["H", 0.8333, 0.0, 0.334], ["H", 0.6667, 0.1667, 0.334], ["H", 0.8333, 0.5, 0.334], ["H", 0.0, 0.8333, 0.334], ["H", 0.0, 0.3333, 0.334], ["Si", 0.9994, 0.5014, 0.0009], ["Si", 0.1662, 0.834, 0.0006], ["Si", 0.0043, 0.0006, 0.9993], ["Si", 0.1618, 0.3307, 0.9993], ["Si", 0.3294, 0.6646, 0.0008], ["Si", 0.333, 0.1682, 0.9995], ["Si", 0.4981, 0.4985, 0.9998], ["Si", 0.6589, 0.8295, 0.9998], ["Si", 0.4943, 0.9988, 0.0011], ["Si", 0.6661, 0.3319, 0.9995], ["Si", 0.8331, 0.6638, 0.9993], ["Si", 0.824, 0.1563, 0.9995], ["C", 0.1657, 0.6672, 0.0139], ["C", 0.33, 0.0007, 0.0138], ["C", 0.1664, 0.1679, 0.0132], ["C", 0.3302, 0.4971, 0.013], ["C", 0.4964, 0.8319, 0.0139], ["C", 0.4995, 0.3333, 0.0128], ["C", 0.6657, 0.6656, 0.0124], ["C", 0.8317, 0.9947, 0.0123], ["C", 0.6636, 0.1644, 0.0137], ["C", 0.832, 0.4992, 0.0136], ["C", 0.9983, 0.8315, 0.0132], ["C", 0.994, 0.3291, 0.0122], ["Si", 0.1666, 0.6671, 0.054], ["Si", 0.3325, 0.0002, 0.0539], ["Si", 0.1668, 0.167, 0.0535], ["Si", 0.3327, 0.4989, 0.0535], ["Si", 0.4995, 0.833, 0.0539], ["Si", 0.4998, 0.3332, 0.0534], ["Si", 0.6669, 0.6666, 0.0534], ["Si", 0.833, 0.9987, 0.0533], ["Si", 0.6664, 0.1666, 0.0537], ["Si", 0.833, 0.5, 0.0537], ["Si", 0.9995, 0.8328, 0.0535], ["Si", 0.9984, 0.3321, 0.0533], ["C", 0.1667, 0.5, 0.0671], ["C", 0.3333, 0.8333, 0.0671], ["C", 0.1667, 1.0, 0.0671], ["C", 0.3333, 0.3333, 0.0671], ["C", 0.5, 0.6667, 0.0671], ["C", 0.5, 0.1667, 0.0671], ["C", 0.6667, 0.5, 0.0671], ["C", 0.8333, 0.8333, 0.0671], ["C", 0.6667, 1.0, 0.0671], ["C", 0.8333, 0.3333, 0.0671], ["C", 0.0, 0.6667, 0.0671], ["C", 0.0, 0.1667, 0.0671], ["Si", 0.1667, 0.5, 0.1076], ["Si", 0.3333, 0.8333, 0.1076], ["Si", 0.1667, 1.0, 0.1076], ["Si", 0.3333, 0.3333, 0.1076], ["Si", 0.5, 0.6667, 0.1076], ["Si", 0.5, 0.1667, 0.1076], ["Si", 0.6667, 0.5, 0.1076], ["Si", 0.8333, 0.8333, 0.1076], ["Si", 0.6667, 1.0, 0.1076], ["Si", 0.8333, 0.3333, 0.1076], ["Si", 0.0, 0.6667, 0.1076], ["Si", 0.0, 0.1667, 0.1076], ["C", 0.1667, 0.6667, 0.1211], ["C", 0.3333, 0.0, 0.1211], ["C", 0.1667, 0.1667, 0.1211], ["C", 0.3333, 0.5, 0.1211], ["C", 0.5, 0.8333, 0.1211], ["C", 0.5, 0.3333, 0.1211], ["C", 0.6667, 0.6667, 0.1211], ["C", 0.8333, 0.0, 0.1211], ["C", 0.6667, 0.1667, 0.1211], ["C", 0.8333, 0.5, 0.1211], ["C", 0.0, 0.8333, 0.1211], ["C", 0.0, 0.3333, 0.1211], ["Si", 0.1667, 0.6667, 0.1614], ["Si", 0.3333, 0.0, 0.1614], ["Si", 0.1667, 0.1667, 0.1614], ["Si", 0.3333, 0.5, 0.1614], ["Si", 0.5, 0.8333, 0.1614], ["Si", 0.5, 0.3333, 0.1614], ["Si", 0.6667, 0.6667, 0.1614], ["Si", 0.8333, 0.0, 0.1614], ["Si", 0.6667, 0.1667, 0.1614], ["Si", 0.8333, 0.5, 0.1614], ["Si", 0.0, 0.8333, 0.1614], ["Si", 0.0, 0.3333, 0.1614], ["C", 1.0, 0.5, 0.1747], ["C", 0.1667, 0.8333, 0.1747], ["C", 0.0, 0.0, 0.1747], ["C", 0.1667, 0.3333, 0.1747], ["C", 0.3333, 0.6667, 0.1747], ["C", 0.3333, 0.1667, 0.1747], ["C", 0.5, 0.5, 0.1747], ["C", 0.6667, 0.8333, 0.1747], ["C", 0.5, 1.0, 0.1747], ["C", 0.6667, 0.3333, 0.1747], ["C", 0.8333, 0.6667, 0.1747], ["C", 0.8333, 0.1667, 0.1747], ["Si", 1.0, 0.5, 0.2152], ["Si", 0.1667, 0.8333, 0.2152], ["Si", 0.0, 0.0, 0.2152], ["Si", 0.1667, 0.3333, 0.2152], ["Si", 0.3333, 0.6667, 0.2152], ["Si", 0.3333, 0.1667, 0.2152], ["Si", 0.5, 0.5, 0.2152], ["Si", 0.6667, 0.8333, 0.2152], ["Si", 0.5, 1.0, 0.2152], ["Si", 0.6667, 0.3333, 0.2152], ["Si", 0.8333, 0.6667, 0.2152], ["Si", 0.8333, 0.1667, 0.2152], ["C", 0.1667, 0.6667, 0.2286], ["C", 0.3333, 0.0, 0.2286], ["C", 0.1667, 0.1667, 0.2286], ["C", 0.3333, 0.5, 0.2286], ["C", 0.5, 0.8333, 0.2286], ["C", 0.5, 0.3333, 0.2286], ["C", 0.6667, 0.6667, 0.2286], ["C", 0.8333, 0.0, 0.2286], ["C", 0.6667, 0.1667, 0.2286], ["C", 0.8333, 0.5, 0.2286], ["C", 0.0, 0.8333, 0.2286], ["C", 0.0, 0.3333, 0.2286], ["H", 0.1667, 0.6667, 0.2515], ["H", 0.3333, 0.0, 0.2515], ["H", 0.1667, 0.1667, 0.2515], ["H", 0.3333, 0.5, 0.2515], ["H", 0.5, 0.8333, 0.2515], ["H", 0.5, 0.3333, 0.2515], ["H", 0.6667, 0.6667, 0.2515], ["H", 0.8333, 0.0, 0.2515], ["H", 0.6667, 0.1667, 0.2515], ["H", 0.8333, 0.5, 0.2515], ["H", 0.0, 0.8333, 0.2515], ["H", 0.0, 0.3333, 0.2515], ["O", 0.3303, 0.166, 0.9645], ["O", 0.1491, 0.131, 0.9086], ["O", 0.7855, 0.92, 0.8525], ["Ca", 0.8218, 0.3028, 0.8074], ["Hf", 0.2174, 0.1404, 0.7082], ["Hf", 0.6499, 0.9707, 0.6486], ["O", 0.2378, 0.3285, 0.675], ["O", 0.5343, 0.5628, 0.6686], ["Ca", 0.817, 0.1519, 0.8778], ["Ca", 0.5562, 0.1925, 0.7297], ["Hf", 0.6929, 0.5531, 0.6482], ["O", 0.8112, 0.0564, 0.7309], ["O", 0.0075, 0.5178, 0.966], ["O", 0.4777, 0.8106, 0.9139], ["O", 0.5112, 0.5021, 0.6187], ["O", 0.0047, 0.3341, 0.903], ["O", 0.6745, 0.3368, 0.9651], ["O", 0.9835, 0.4817, 0.6205], ["O", 0.7293, 0.4534, 0.7245], ["Hf", 0.0953, 0.5801, 0.7669], ["Hf", 0.3, 0.8263, 0.8826], ["O", 0.6541, 0.7483, 0.7295], ["O", 0.9833, 0.3108, 0.6733], ["Ca", 0.5471, 0.4947, 0.7112], ["Ca", 0.0084, 0.9038, 0.8721], ["Ca", 0.0281, 0.8519, 0.6493], ["O", 0.5023, 0.0024, 0.6212], ["O", 0.3273, 0.6584, 0.966], ["O", 0.0112, 0.368, 0.774], ["O", 0.7986, 0.1274, 0.9645], ["O", 0.6289, 0.6648, 0.9092], ["O", 0.0208, 0.9503, 0.7215], ["Hf", 0.4533, 0.6348, 0.9391], ["Hf", 0.618, 0.0003, 0.9376], ["Hf", 0.2025, 0.0159, 0.9365], ["O", 0.8395, 0.1677, 0.6219], ["O", 0.6694, 0.2975, 0.7725], ["O", 0.3139, 0.0895, 0.7379], ["Hf", 0.8466, 0.3373, 0.649], ["Ca", 0.1146, 0.9174, 0.7636], ["O", 0.486, 0.9961, 0.9666], ["O", 0.6374, 0.8213, 0.9639], ["O", 0.1639, 0.8371, 0.9649], ["O", 0.1791, 0.8178, 0.6204], ["O", 0.7986, 0.469, 0.6709], ["Hf", 0.0372, 0.1696, 0.6514], ["O", 0.1505, 0.6619, 0.9061], ["O", 0.863, 0.508, 0.9136], ["O", 0.8166, 0.0981, 0.7975], ["Hf", 0.0441, 0.7204, 0.8265], ["O", 0.8399, 0.6617, 0.9635], ["O", 0.9474, 0.8367, 0.8192], ["O", 0.8352, 0.6808, 0.6199], ["O", 0.825, 0.7138, 0.6832], ["Hf", 0.8106, 0.9155, 0.8089], ["O", 0.3485, 0.1706, 0.621], ["Hf", 0.5015, 0.6527, 0.7599], ["O", 0.3199, 0.967, 0.6692], ["O", 0.1993, 0.8862, 0.8537], ["O", 0.4846, 0.8381, 0.6697], ["Hf", 0.7513, 0.5009, 0.7661], ["Hf", 0.0187, 0.6685, 0.9377], ["O", 0.5027, 0.5091, 0.9643], ["O", 0.1554, 0.6226, 0.8478], ["Ca", 0.8492, 0.3246, 0.94], ["O", 0.6633, 0.8395, 0.6197], ["O", 0.4702, 0.8302, 0.8594], ["O", 0.8301, 0.0008, 0.6706], ["Hf", 0.1527, 0.3068, 0.9228], ["Hf", 0.3496, 0.4991, 0.6468], ["O", 0.9184, 0.5459, 0.7965], ["O", 0.1503, 0.3274, 0.9642], ["O", 0.2554, 0.5792, 0.6727], ["O", 0.655, 0.1607, 0.665], ["Hf", 0.6229, 0.8092, 0.883], ["O", 0.9613, 0.6706, 0.7471], ["O", 0.6718, 0.1579, 0.9116], ["O", 0.919, 0.6419, 0.8614], ["O", 0.1083, 0.058, 0.6717], ["O", 0.608, 0.7797, 0.7949], ["O", 0.09, 0.7071, 0.6768], ["O", 0.5727, 0.5169, 0.767], ["Hf", 0.9534, 0.1624, 0.7604], ["O", 0.124, 0.2451, 0.7287], ["O", 0.1832, 0.7746, 0.7913], ["O", 0.0043, 0.0192, 0.6199], ["O", 0.3255, 0.9768, 0.9098], ["Ca", 0.3649, 0.7523, 0.8159], ["O", 0.4439, 0.2504, 0.6892], ["Hf", 0.4597, 0.1483, 0.6535], ["Hf", 0.1769, 0.4369, 0.7059], ["Ca", 0.6417, 0.4628, 0.9322], ["O", 0.6672, 0.3526, 0.6227], ["O", 0.0232, 0.0033, 0.9646], ["Hf", 0.2793, 0.7701, 0.655], ["O", 0.3642, 0.5248, 0.7263], ["O", 0.762, 0.9632, 0.9082], ["O", 0.3321, 0.6561, 0.6207], ["O", 0.8624, 0.34, 0.853], ["O", 0.3313, 0.4755, 0.9124], ["O", 0.0683, 0.5296, 0.7233], ["O", 0.1766, 0.3345, 0.6209], ["Ca", 0.8342, 0.8487, 0.9392], ["Hf", 0.983, 0.5084, 0.8769], ["O", 0.3069, 0.6288, 0.774], ["Hf", 0.826, 0.9018, 0.7084], ["Hf", 0.929, 0.6115, 0.7044], ["O", 0.9806, 0.0123, 0.7785], ["O", 0.0162, 0.8368, 0.9174]]}, "definitions": "The barrier for holes is the channel's valence edge less the insulator's, and that for electrons is the insulator's conduction edge less the channel's. By our own rule, the glass's valence edge passes over one filled level for every 20 anions, which in oxides usually puts it 0.2 to 0.7 eV under the highest, and with nitrogen can put it further. Its conduction edge passes over up to as many empty levels that are spread over fewer than ten atoms.", "run_times": ["r²SCAN and HSE06 on the channel's crystal (8 atoms): 8 s on 16 vCPUs (Intel Xeon).", "melt, quench and vibrations of the glass with PET-MAD, 6 runs (100 atoms): 1,491 to 6,026 s each on 4 vCPUs (AMD EPYC).", "r²SCAN relaxation of the glass in the DFT code, 6 runs (100 atoms): 121 to 696 s each on 16 vCPUs (AMD EPYC).", "levels of the glass in the DFT code, once with HSE06 and twice with dielectric-dependent PBE0, 6 runs (100 atoms): 595 to 1,280 s each on 16 vCPUs (AMD EPYC, Intel Xeon).", "melt and quench of the insulator on the channel with PET-MAD, 10 runs (277 atoms): 657 to 1,411 s each on 16 vCPUs (AMD EPYC, Intel Xeon).", "r²SCAN relaxation of the stack in the DFT code, 10 runs (373 atoms): 231 to 548 s each on 16 vCPUs (AMD EPYC, Intel Xeon)."]}